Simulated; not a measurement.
{"formula": "Fr5PuO6", "space_group": "C2/m", "property": "magnetic ordering temperature, exchange couplings and magnons", "method": {"name": "r²SCAN+U (U = 1 eV on Pu) fit to collinear orders' energies, with a classical Monte Carlo", "program": "The DFT code and UppASD 6.0.2", "known_error": "Our tests had too few crystals with such spins to give its error."}, "notes": ["These values belong to the calculated collinear order, which may well not be the real one, and another order would have others.", "The couplings are from the energies of collinear orders, with the relaxed crystal held. 10 runs were made, in cells of up to 24 atoms. The k-meshes have 18 to 24 points.", "The Curie–Weiss temperature is much rougher than an ordering temperature, and can have the wrong sign where couplings compete.", "With the same couplings, quantum spins S would have mean-field and Curie–Weiss temperatures (S + 1)/S times as large as these classical ones.", "With a U the couplings and magnons may still be too strong. Classical spins order too low, which can hide that in the temperature.", "The remaining notes are on the crystal's structure and ground state.", "Nearly all the compounds of Fr from which the hull is built are copies of like elements' compounds, so a missing competing phase is likelier than usual.", "With spin–orbit coupling a gap in r²SCAN+U is usually too narrow, so it needn't be nearer the real one than the gap without.", "r²SCAN+U can choose the wrong magnetic order, or give one to a crystal that really has none."], "caution": "Some of these results are doubtful; see the notes after them.", "structure": {"cell": {"a": 7.243, "b": 12.615, "c": 6.996, "beta": 109.49}, "sites": [["Fr", "2a", 0, 0, 0], ["Fr", "4g", 0, 0.3368, 0], ["Fr", "4h", 0, 0.1672, 0.5], ["Pu", "2d", 0, 0.5, 0.5], ["O", "4i", 0.3337, 0, 0.6869], ["O", "8j", 0.1724, 0.3879, 0.6761]], "relaxed_in": "r²SCAN+U (U = 1 eV on Pu)", "starting_structure": "a guess, made by putting other elements into another crystal's structure, with its cell estimated from like compounds, by learned potentials and a fit to DFT's volumes"}, "values": {"curie_temperature_K": null}, "ground_state": {"method": "r²SCAN+U", "program": "dft", "energy_above_hull_meV_per_atom": 0, "magnetic_order": "ferromagnetic", "kind_of_order_is_decided_in_this_method": false}, "notes_on_the_results": {"notes": ["Because of the f moments of Pu, none of the figures below is given as a value.", "They are fitted to E = −Σ J e·e over pairs of unit vectors, so a positive J favours parallel spins. There are 5 couplings, out to 9.2 Å, which take in those of longer bonds. They have as many terms as there are energies, so nothing tests the fit. The spins are Pu 1.0 μB, as their shares of the net moment when all are parallel. Spin–orbit coupling is left out, and the functional describes the f moments of Pu badly, so what follows may be far from the truth. One of the orders lies 0.08 meV per spin below the calculated order.", "The chief couplings in meV, each with the first atom's number of such neighbours: Pu–Pu −0.01 (2 at 7.00 Å), +0.01 (2 at 7.24 Å), +0.01 (4 at 7.27 Å), −0.02 (2 at 8.22 Å), 0.00 (4 at 9.22 Å).", "All of one atom's couplings add up to: Pu −0.01 meV.", "Cooled in UppASD, the model ends in another collinear order, 0.08 meV per spin below this order. In that state the Pu–Pu pairs at 8.22 Å that are parallel in this order have a mean cosine of −1.00, and the Pu–Pu pairs at 9.22 Å that are parallel in this order have a mean cosine of −1.00.", "In a classical Monte Carlo (UppASD) the cooled state orders at 0.42 K, against 0.53 K in mean field. That state isn't the collinear order that was calculated. The Curie–Weiss temperature is −0.05 K for these classical spins.", "The remaining notes are on the crystal's structure and ground state.", "The ground state's moments on plutonium are the spins alone, without the orbital moments that spin–orbit coupling brings. The real moments on plutonium, and their order, may be quite different, or they may vanish.", "The magnetic order is undecided, since the lowest states are too close to rank with confidence."]}, "run_times": {"this_property": ["r²SCAN+U single point, 10 runs (24 atoms, spin-polarised): from 30 s (18 k-points) to 96 s (24 k-points) on 16 vCPUs (Intel Xeon), summing to 8.7 min.", "UppASD, classical Heisenberg Monte Carlo temperature scan with the model's ground state (1 spin and 7 couplings per cell, supercells of some thousands of spins): 20 s on 16 vCPUs (AMD EPYC).", "Together these used 2.4 vCPU-hours."]}}